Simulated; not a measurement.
{"material": "amorphous InGaZnO₄", "defect": "interstitial H", "method": "These results are calculated by density functional theory, in the hybrid HSE06 unless a key names another functional. The film is modelled by 6 periodic cells, with no surface, which were chosen from 8 for a low energy and a wide gap. First the learned potential PET-MAD-S 1.6 quenched them from the melt at about 60 K/ps, with springs to keep hot anions from pairing. r²SCAN then aged each by keeping whichever of over 100 local disturbances lowered it, and r²SCAN+rVV10 relaxed it to zero stress. Plain r²SCAN then relaxed its atoms once more. Each site is a random hollow of a cell. The film only relaxes about the defect, and isn't melted or annealed with it, so an impurity that was there during growth may be bonded otherwise. The search can move the defect by a bond or more, and to another place at each charge. Our plane-wave PAW DFT code relaxed each charge at fixed volume and spin, first in r²SCAN (500 eV) from distorted starts and from the neighbouring charges' structures, and then in HSE06 (450 eV) from the best of those, at the k-point (¼, ¼, ¼), with Γ too for the band edges. Spin–orbit coupling and zero-point motion are left out. Charged cells have Kumagai and Oba's correction, and vertical levels that of Gake et al., both in our own code, with the film's dielectric constants from perturbation theory in r²SCAN, at Γ in one to three of its cells.", "known_error": "In our tests, mostly on vacancies, H and main-group guests in oxides and nitrides, a site's thermodynamic level in HSE06 moved by 0.05 eV in VASP at the same structures (root mean square), by 0.2 in a cell four times as large, and by 0.2 with 60% more starts, which moved a mean of six sites by 0.1. Most hardly moved, and a few by 1 eV or more. Those starts moved HSE06's vertical levels by 0.4 eV, and formation energies in both HSE06 and r²SCAN by 0.2, apart from two sites in Si₃N₄. Where we compared them, HSE06's gaps of such cells lay from about 1.5 eV under measured ones (SiO₂ and AlN) to about 1 over (Nb₂O₅), so whether a level near an edge is in a real film's gap isn't settled.", "check_against_measurements": "In HSE06, eleven vertical levels in amorphous oxides were 0.9 eV from measured absorption, photoemission and detrapping energies (root mean square), which misses our bar of 0.6, though an absorption also has the attraction that these leave out. The error in a change was 1.2 eV, against 2.1 for predicting none. HSE06's thermodynamic levels in two silicate glasses failed against redox potentials in melts: under 80% of pairs were in order, and changes were worse than predicting none. A melt compensates each charge and these cells don't, and the errors follow the defect's charge, by about 1 eV for each unit.", "definitions": "A level is the Fermi level at which two relaxed charges are equal in energy, whatever barrier lies between them. A vertical level keeps the atoms of its first charge, and has no attraction between electron and hole. Each method's edges are its own highest filled and lowest empty levels of the same cell with nothing added. They can be tail states, and they and the film's own traps can lie on the miscoordinated atoms that a fast quench leaves. U is the level at which a charge gains an electron less that at which it loses one. It is given only at sites where every carrier is on or beside the defect, so its mean needn't be the difference of the mean levels. A carrier counts as spread if under about half of it lies in a sphere of 15 atoms' volume. So small a cell can't hold a shallow, hydrogen-like state. A state with no unpaired electron is spin-restricted. Each method has its own state of each charge, which is the lowest that it found, except that one with a spread carrier has to be 0.7 eV lower to count, and one with a carrier trapped elsewhere 0.5 eV. Charges that weren't tried can be lower, as the film itself can trap further carriers. A bond is any contact within 0.45 Å of the covalent radii's sum that no third atom bridges at over 80°. Formation energies have the Fermi level at the method's own valence edge, and exchange atoms with H₂ molecules. They leave out what the glass itself gained, where undoing the defect shows a gain. An atom's spin or share is that in its Voronoi cell.", "charges_tried": ["+1", "0", "−1"], "site": "12 of 12", "place_angstrom": [4.17, 9.88, 4.23], "the_host_cells_atoms_by_number_of_bonds_in_r2scan": {"Ga": {"4": 10, "5": 4, "6": 1}, "In": {"5": 8, "6": 7}, "O": {"3": 29, "4": 31}, "Zn": {"3": 1, "4": 10, "5": 4}}, "structure_before_relaxing_made_from_the_r2scan_host": {"lattice_angstrom": [[10.852, 0.009, 0.116], [0.005, 11.096, 0.023], [0.115, 0.02, 10.898]], "positions_angstrom": {"Ga1": [1.98, 8.16, 0.97], "Ga2": [5.51, 4.21, 3.62], "Ga3": [10.78, 1.68, 2.45], "Ga4": [3.16, 4.22, 8.77], "Ga5": [2.85, 0.72, 4.8], "Ga6": [7.01, 8.14, 6.9], "Ga7": [9.15, 3.21, 10.74], "Ga8": [-0.01, 5.17, 2.72], "Ga9": [3.76, 7.09, 9.47], "Ga10": [5.55, 5.18, 7.57], "Ga11": [4.86, 7.73, 2.02], "Ga12": [4.9, 6.99, 5.09], "Ga13": [1.64, 10.48, 9.37], "Ga14": [3.97, 1.52, 7.95], "Ga15": [0.06, 2.41, 5.04], "In16": [0.74, 5.44, 10.12], "In17": [9.33, 0.13, 10.84], "In18": [3.83, 9.48, 6.91], "In19": [6.89, 8.58, 10.39], "In20": [1.81, 6.89, 6.87], "In21": [9.7, 8.4, 8.48], "In22": [9.42, 7.43, 0.89], "In23": [0.25, 2.29, 8.01], "In24": [10.63, 9.72, 3.07], "In25": [7.03, 9.74, 2.78], "In26": [8.84, 0.07, 5.67], "In27": [7.78, 1.88, 2.81], "In28": [2.65, 11.22, 1.82], "In29": [6.36, 1.34, 10.68], "In30": [6.59, 5.05, 0.94], "O31": [7.24, 0.03, 4.24], "O32": [2.4, 2.44, 8.46], "O33": [6.36, 2.83, 1.26], "O34": [9.89, 6.07, 4.13], "O35": [5.69, 9.21, 1.35], "O36": [6.45, 10.56, 9.72], "O37": [4.61, 5.48, 9.2], "O38": [4.25, 0.77, 0.54], "O39": [7.52, 0.29, 1.38], "O40": [4.84, 8.38, 10.06], "O41": [3.23, 7.75, 5.34], "O42": [2.32, 6.85, 10.66], "O43": [8.4, 1.73, 9.76], "O44": [2.53, 4.11, 10.57], "O45": [-0.14, 0.96, 6.41], "O46": [4.26, 1.05, 6.19], "O47": [8.71, 8.5, 2.8], "O48": [10.74, 3.49, 9.83], "O49": [7.59, 7.55, 8.59], "O50": [2.96, 8.03, 8.11], "O51": [9.97, 6.67, 9.68], "O52": [7.92, 4.44, 10.33], "O53": [2.38, 10.36, 5.8], "O54": [7.41, 1.24, 6.77], "O55": [4.79, 6.08, 1.21], "O56": [9.07, 9.21, 10.45], "O57": [1.63, 5.49, 5.31], "O58": [1.62, 2.02, 1.53], "O59": [10.26, 9.62, 5.09], "O60": [10.41, 0.04, 1.59], "O61": [4.02, 0.57, 3.37], "O62": [1.85, 5.41, 2.53], "O63": [0.33, 8.14, 1.71], "O64": [2.05, 2.44, 4.96], "O65": [2.31, 9.88, 11.06], "O66": [9.35, 2.55, 1.52], "O67": [4.03, 3.65, 2.54], "O68": [5.84, 9.59, 6.77], "O69": [3.09, 8.12, 2.42], "O70": [3.36, 10.88, 8.65], "O71": [6.24, 2.58, 4.07], "O72": [5.53, 6.85, 6.8], "O73": [7.85, 7.39, 5.49], "O74": [10.42, 3.55, 6.54], "O75": [10.58, 7.14, 6.85], "O76": [5.79, 7.75, 3.66], "O77": [4.19, 3.95, 7.16], "O78": [1.3, 11.23, 3.43], "O79": [8.48, 9.68, 7.24], "O80": [10.24, 5.44, 1.14], "O81": [9.61, 1.44, 4.08], "O82": [7.25, 4.56, 7.67], "O83": [7.41, 6.98, 0.69], "O84": [0.5, 0.83, 9.68], "O85": [4.46, 5.23, 4.71], "O86": [0.61, 9.52, 8.22], "O87": [7.01, 5.08, 3.0], "O88": [1.76, 5.32, 8.25], "O89": [5.48, 2.07, 8.86], "O90": [0.21, 3.41, 3.37], "Zn91": [6.93, 10.81, 7.91], "Zn92": [4.45, 10.25, 10.31], "Zn93": [3.23, 5.01, 1.14], "Zn94": [7.74, 6.73, 3.68], "Zn95": [10.51, 5.32, 5.87], "Zn96": [1.59, 2.38, 10.54], "Zn97": [7.19, 2.69, 8.01], "Zn98": [9.67, 7.8, 5.23], "Zn99": [2.2, 3.36, 3.05], "Zn100": [2.99, 4.13, 5.66], "Zn101": [5.96, 1.13, 5.34], "Zn102": [0.63, 10.22, 6.4], "Zn103": [4.82, 1.91, 2.2], "Zn104": [8.26, 5.74, 8.96], "Zn105": [2.43, 6.71, 3.83], "H106": [4.17, 9.88, 4.23]}}, "gap_in_hse06_ev": 2.77, "gap_in_r2scan_ev": 1.54, "levels": [{"charges": "+1/0", "above_valence_edge_in_hse06_ev": null, "below_conduction_edge_in_hse06_ev": null, "notes_on_hse06": ["Here there is no value, as a carrier is spread over the cell at charge 0."]}, {"charges": "0/−1", "above_valence_edge_in_hse06_ev": null, "below_conduction_edge_in_hse06_ev": null, "notes_on_hse06": ["Here there is no value, as a carrier is spread over the cell at charge 0 and −1."]}], "states_in_hse06": [{"charge": "+1", "unpaired_electrons": 0, "carriers": "on or beside the defect", "lowest_of_the_charges_tried_at_fermi_levels": "throughout the gap", "formation_energy_in_hse06_ev": -3.15, "formation_energy_in_r2scan_ev": -2.14, "correction_included_in_hse06_ev": 0.16, "bonds_of_the_added_H": "O at 1.00 Å", "unpaired_electrons_tried_in_either_method": [0], "starts": {"HSE06": 1, "r²SCAN": 20}, "largest_force_ev_per_angstrom": 0.022, "relaxed_positions_of_atoms_that_moved_over_0.15_angstrom": {"In27": [7.83, 2.15, 2.69], "O31": [6.97, -0.42, 4.6], "O39": [7.48, 0.38, 1.53], "O78": [1.15, 11.31, 3.37], "O81": [9.4, 1.42, 4.09], "Zn101": [6.01, 1.35, 5.45], "H106": [6.49, 10.1, 5.27]}}, {"charge": "0", "unpaired_electrons": 1, "carriers": "some spread over the cell", "bonds_of_the_added_H": "O at 1.00 Å", "atoms_with_most_spin": [{"atom": "In17", "spin": 0.03, "from_the_added_atom_angstrom": 6.1, "bonds": "O at 2.01, O at 2.06, O at 2.12, O at 2.36, O at 2.38 Å"}], "unpaired_electrons_tried_in_either_method": [1], "starts": {"HSE06": 2, "r²SCAN": 25}, "largest_force_ev_per_angstrom": 0.009, "relaxed_positions_of_atoms_that_moved_over_0.15_angstrom": {"In27": [7.83, 2.17, 2.69], "O31": [6.96, -0.41, 4.59], "O39": [7.49, 0.4, 1.51], "O78": [1.16, 11.33, 3.39], "O81": [9.4, 1.43, 4.09], "Zn101": [6.01, 1.35, 5.45], "H106": [6.48, 10.1, 5.26]}}, {"charge": "−1", "unpaired_electrons": 0, "carriers": "some spread over the cell", "bonds_of_the_added_H": "O at 1.00 Å", "other_minima": [{"uncorrected_energy_over_this_in_hse06_ev": 0.81, "unpaired_electrons": 0, "carriers": "on or beside the defect"}], "unpaired_electrons_tried_in_either_method": [0], "starts": {"HSE06": 2, "r²SCAN": 14}, "largest_force_ev_per_angstrom": 0.017, "relaxed_positions_of_atoms_that_moved_over_0.15_angstrom": {"In27": [7.84, 2.18, 2.69], "O31": [6.95, -0.41, 4.59], "O39": [7.5, 0.41, 1.49], "O78": [1.16, 11.35, 3.41], "O81": [9.4, 1.43, 4.08], "Zn101": [6.0, 1.36, 5.44], "H106": [6.47, 10.1, 5.25]}}]}